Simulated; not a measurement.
{"material": "amorphous Ti₁O₁.₂₂N₀.₅₂ on GaN", "family": "amorphous insulators on GaN and silicon carbide", "design": {"channel": "GaN", "host": "Ti", "guest": null, "share": 0.1, "nitrogen": 0.3}, "what": "one periodic stack of amorphous Ti₁O₁.₂₂N₀.₅₂ and GaN(0001), with two interfaces", "formula": "Ga120Ti42H18N144O57", "method": "Quenched from the melt with the learned potential PET-MAD, and partly relaxed in r²SCAN with the channel's inner planes held. The barriers use this stack's line-up, HSE06 edges for the channel, and dielectric-dependent PBE0 edges for the vibrating glass. The channel is two mirrored halves, whose backs are capped with hydrogen and face each other across a gap.", "check_against_measurements": {"summary": "Barriers for holes were compared with 18 photoemission values from three groups, mostly of simple oxides on GaN. A change of insulator within one group's values was 0.63 eV off, against 1.03 eV for predicting no change, but among the metal oxides alone it was hardly better than predicting no change. Barriers for electrons failed the same check (1.6 eV off, no better than no change), and oxynitrides, the interface's own dipole and the other properties are unchecked.", "properties": {"barrier for holes": {"bar": "missed, with an error in a change of 0.63 eV, where 0.5 was allowed and predicting no change gives 1.03", "least_change_taken_as_resolved": "0.65 eV"}}, "failed": {"barrier for electrons": "an error in a change of 1.63 eV, against a bar of 0.50 and 1.60 for predicting no change"}}, "known_limit": "Against 12 measured cases on GaN and SiC, ten of this method's conduction edges were within about 0.8 eV, as often high as low. MgO's was about 3 eV too low, and that of an oxide of Al and Ti 1.5 eV too high. So a change in the barrier for electrons between insulators was no better than predicting none.", "caveats": ["By our own rule, a cell is partly crystallised if its cations' strongest Bragg peak is over half a perfect crystal's. Glassy ones have 0.15 to 0.4 of it, and some lie between.", "The hybrid's gaps of these glasses can miss those of real films by about 2 eV either way. Silica's is 9.9 eV against a measured 8.9 (Afanas'ev and Stesmans, 2000), and MgO's barriers on GaN are 2.3 eV for holes and 0.1 for electrons, against a measured 1.2 and 2.8 (Supardan and colleagues, 2019)."], "against_photoemission": "This very pair wasn't compared. In the check's TiO₂ on GaN, the insulator's conduction edge over the channel's valence edge is 0.53 eV above one group's measured value, and the barrier for holes is 0.34 eV above one group's measured value. Nitrogen moves the valence edge, and this design may miss by another amount.", "quench_ps": 13.8, "partly_crystallised": false, "strongest_bragg_peak_of_the_cations": 0.426, "barriers_ev": {"electrons": 0.067, "holes": -0.135}, "r2scan_gap_at_one_k_point_ev": 1.872, "largest_force_left_ev_angstrom": 0.222, "structure_from_learned_potential": {"lattice_angstrom": [[9.567, 5.524, 0.0], [-9.567, 5.524, 0.0], [0.0, 0.0, 44.602]], "sites_fractional": [["Ga", 0.9924, 0.492, 0.6324], ["Ga", 0.16, 0.8301, 0.6294], ["Ga", 0.9983, 0.9979, 0.6252], ["Ga", 0.1654, 0.3315, 0.6254], ["Ga", 0.3299, 0.6638, 0.6276], ["Ga", 0.3309, 0.167, 0.627], ["Ga", 0.5, 0.4995, 0.6308], ["Ga", 0.6619, 0.8323, 0.6328], ["Ga", 0.4933, 0.9972, 0.6277], ["Ga", 0.6618, 0.3314, 0.6297], ["Ga", 0.8288, 0.6635, 0.6321], ["Ga", 0.8241, 0.1599, 0.6305], ["N", 0.1592, 0.6607, 0.6162], ["N", 0.3265, 0.9966, 0.6141], ["N", 0.165, 0.1653, 0.6122], ["N", 0.3345, 0.4996, 0.6138], ["N", 0.4983, 0.8323, 0.615], ["N", 0.4986, 0.3346, 0.6144], ["N", 0.6652, 0.6677, 0.6163], ["N", 0.8273, 0.9959, 0.6155], ["N", 0.6616, 0.165, 0.6147], ["N", 0.8302, 0.4986, 0.6158], ["N", 0.9929, 0.8263, 0.6144], ["N", 0.9932, 0.3273, 0.6157], ["Ga", 0.1649, 0.6652, 0.5716], ["Ga", 0.3323, 0.9992, 0.5706], ["Ga", 0.167, 0.1667, 0.5694], ["Ga", 0.3349, 0.5005, 0.5704], ["Ga", 0.5009, 0.8333, 0.5711], ["Ga", 0.5005, 0.3344, 0.5709], ["Ga", 0.6671, 0.6673, 0.5721], ["Ga", 0.8314, 0.9992, 0.5713], ["Ga", 0.6663, 0.167, 0.571], ["Ga", 0.8332, 0.5005, 0.5719], ["Ga", 0.9987, 0.8312, 0.5708], ["Ga", 0.9981, 0.3326, 0.5713], ["N", 0.0, 0.5, 0.5565], ["N", 0.1667, 0.8333, 0.5565], ["N", 0.0, 0.0, 0.5565], ["N", 0.1667, 0.3333, 0.5565], ["N", 0.3333, 0.6667, 0.5565], ["N", 0.3333, 0.1667, 0.5565], ["N", 0.5, 0.5, 0.5565], ["N", 0.6667, 0.8333, 0.5565], ["N", 0.5, 0.0, 0.5565], ["N", 0.6667, 0.3333, 0.5565], ["N", 0.8333, 0.6667, 0.5565], ["N", 0.8333, 0.1667, 0.5565], ["Ga", 0.0, 0.5, 0.5126], ["Ga", 0.1667, 0.8333, 0.5126], ["Ga", 0.0, 0.0, 0.5126], ["Ga", 0.1667, 0.3333, 0.5126], ["Ga", 0.3333, 0.6667, 0.5126], ["Ga", 0.3333, 0.1667, 0.5126], ["Ga", 0.5, 0.5, 0.5126], ["Ga", 0.6667, 0.8333, 0.5126], ["Ga", 0.5, 0.0, 0.5126], ["Ga", 0.6667, 0.3333, 0.5126], ["Ga", 0.8333, 0.6667, 0.5126], ["Ga", 0.8333, 0.1667, 0.5126], ["N", 0.1667, 0.6667, 0.4983], ["N", 0.3333, 1.0, 0.4983], ["N", 0.1667, 0.1667, 0.4983], ["N", 0.3333, 0.5, 0.4983], ["N", 0.5, 0.8333, 0.4983], ["N", 0.5, 0.3333, 0.4983], ["N", 0.6667, 0.6667, 0.4983], ["N", 0.8333, 1.0, 0.4983], ["N", 0.6667, 0.1667, 0.4983], ["N", 0.8333, 0.5, 0.4983], ["N", 0.0, 0.8333, 0.4983], ["N", 1.0, 0.3333, 0.4983], ["Ga", 0.1667, 0.6667, 0.4544], ["Ga", 0.3333, 1.0, 0.4544], ["Ga", 0.1667, 0.1667, 0.4544], ["Ga", 0.3333, 0.5, 0.4544], ["Ga", 0.5, 0.8333, 0.4544], ["Ga", 0.5, 0.3333, 0.4544], ["Ga", 0.6667, 0.6667, 0.4544], ["Ga", 0.8333, 1.0, 0.4544], ["Ga", 0.6667, 0.1667, 0.4544], ["Ga", 0.8333, 0.5, 0.4544], ["Ga", 0.0, 0.8333, 0.4544], ["Ga", 1.0, 0.3333, 0.4544], ["N", 0.0, 0.5, 0.44], ["N", 0.1667, 0.8333, 0.44], ["N", 0.0, 0.0, 0.44], ["N", 0.1667, 0.3333, 0.44], ["N", 0.3333, 0.6667, 0.44], ["N", 0.3333, 0.1667, 0.44], ["N", 0.5, 0.5, 0.44], ["N", 0.6667, 0.8333, 0.44], ["N", 0.5, 0.0, 0.44], ["N", 0.6667, 0.3333, 0.44], ["N", 0.8333, 0.6667, 0.44], ["N", 0.8333, 0.1667, 0.44], ["Ga", 0.0, 0.5, 0.3961], ["Ga", 0.1667, 0.8333, 0.3961], ["Ga", 0.0, 0.0, 0.3961], ["Ga", 0.1667, 0.3333, 0.3961], ["Ga", 0.3333, 0.6667, 0.3961], ["Ga", 0.3333, 0.1667, 0.3961], ["Ga", 0.5, 0.5, 0.3961], ["Ga", 0.6667, 0.8333, 0.3961], ["Ga", 0.5, 0.0, 0.3961], ["Ga", 0.6667, 0.3333, 0.3961], ["Ga", 0.8333, 0.6667, 0.3961], ["Ga", 0.8333, 0.1667, 0.3961], ["N", 0.1667, 0.6667, 0.3818], ["N", 0.3333, 1.0, 0.3818], ["N", 0.1667, 0.1667, 0.3818], ["N", 0.3333, 0.5, 0.3818], ["N", 0.5, 0.8333, 0.3818], ["N", 0.5, 0.3333, 0.3818], ["N", 0.6667, 0.6667, 0.3818], ["N", 0.8333, 1.0, 0.3818], ["N", 0.6667, 0.1667, 0.3818], ["N", 0.8333, 0.5, 0.3818], ["N", 0.0, 0.8333, 0.3818], ["N", 1.0, 0.3333, 0.3818], ["H", 0.3333, 1.0, 0.3589], ["H", 0.1667, 0.1667, 0.3589], ["H", 0.3333, 0.5, 0.3589], ["H", 0.5, 0.8333, 0.3589], ["H", 0.6667, 0.6667, 0.3589], ["H", 0.6667, 0.1667, 0.3589], ["H", 0.8333, 0.5, 0.3589], ["H", 0.0, 0.8333, 0.3589], ["H", 1.0, 0.3333, 0.3589], ["Ga", 0.0066, 0.5025, 0.9999], ["Ga", 0.1712, 0.8391, 0.0018], ["Ga", 0.0009, 0.0026, 0.0017], ["Ga", 0.1669, 0.334, 0.0011], ["Ga", 0.3381, 0.6714, 0.9979], ["Ga", 0.3354, 0.1695, 1.0], ["Ga", 0.5086, 0.505, 0.9966], ["Ga", 0.6667, 0.8391, 1.0], ["Ga", 0.5007, 0.0022, 0.9995], ["Ga", 0.6667, 0.3358, 0.0011], ["Ga", 0.8384, 0.6719, 0.0022], ["Ga", 0.8349, 0.1706, 0.0019], ["N", 0.1709, 0.6702, 0.0143], ["N", 0.3373, 0.0053, 0.0149], ["N", 0.1691, 0.1684, 0.0152], ["N", 0.3394, 0.5032, 0.0117], ["N", 0.5005, 0.8364, 0.0146], ["N", 0.5011, 0.3388, 0.014], ["N", 0.6676, 0.6708, 0.0136], ["N", 0.8339, 0.0024, 0.015], ["N", 0.6664, 0.1687, 0.015], ["N", 0.8374, 0.5019, 0.0136], ["N", 0.0045, 0.838, 0.0153], ["N", 0.002, 0.3364, 0.0156], ["Ga", 0.1676, 0.6668, 0.0581], ["Ga", 0.3344, 0.001, 0.0584], ["Ga", 0.1673, 0.167, 0.0585], ["Ga", 0.3351, 0.5011, 0.057], ["Ga", 0.4998, 0.8338, 0.058], ["Ga", 0.4998, 0.3344, 0.0579], ["Ga", 0.6656, 0.6667, 0.0578], ["Ga", 0.8331, 0.9999, 0.0586], ["Ga", 0.6662, 0.1663, 0.0585], ["Ga", 0.8343, 0.4998, 0.0581], ["Ga", 0.001, 0.8343, 0.0589], ["Ga", 0.0003, 0.3338, 0.0588], ["N", 0.0, 0.5, 0.0726], ["N", 0.1667, 0.8333, 0.0726], ["N", 0.0, 0.0, 0.0726], ["N", 0.1667, 0.3333, 0.0726], ["N", 0.3333, 0.6667, 0.0726], ["N", 0.3333, 0.1667, 0.0726], ["N", 0.5, 0.5, 0.0726], ["N", 0.6667, 0.8333, 0.0726], ["N", 0.5, 0.0, 0.0726], ["N", 0.6667, 0.3333, 0.0726], ["N", 0.8333, 0.6667, 0.0726], ["N", 0.8333, 0.1667, 0.0726], ["Ga", 0.0, 0.5, 0.1165], ["Ga", 0.1667, 0.8333, 0.1165], ["Ga", 0.0, 0.0, 0.1165], ["Ga", 0.1667, 0.3333, 0.1165], ["Ga", 0.3333, 0.6667, 0.1165], ["Ga", 0.3333, 0.1667, 0.1165], ["Ga", 0.5, 0.5, 0.1165], ["Ga", 0.6667, 0.8333, 0.1165], ["Ga", 0.5, 0.0, 0.1165], ["Ga", 0.6667, 0.3333, 0.1165], ["Ga", 0.8333, 0.6667, 0.1165], ["Ga", 0.8333, 0.1667, 0.1165], ["N", 0.1667, 0.6667, 0.1308], ["N", 0.3333, 1.0, 0.1308], ["N", 0.1667, 0.1667, 0.1308], ["N", 0.3333, 0.5, 0.1308], ["N", 0.5, 0.8333, 0.1308], ["N", 0.5, 0.3333, 0.1308], ["N", 0.6667, 0.6667, 0.1308], ["N", 0.8333, 1.0, 0.1308], ["N", 0.6667, 0.1667, 0.1308], ["N", 0.8333, 0.5, 0.1308], ["N", 0.0, 0.8333, 0.1308], ["N", 1.0, 0.3333, 0.1308], ["Ga", 0.1667, 0.6667, 0.1747], ["Ga", 0.3333, 1.0, 0.1747], ["Ga", 0.1667, 0.1667, 0.1747], ["Ga", 0.3333, 0.5, 0.1747], ["Ga", 0.5, 0.8333, 0.1747], ["Ga", 0.5, 0.3333, 0.1747], ["Ga", 0.6667, 0.6667, 0.1747], ["Ga", 0.8333, 1.0, 0.1747], ["Ga", 0.6667, 0.1667, 0.1747], ["Ga", 0.8333, 0.5, 0.1747], ["Ga", 0.0, 0.8333, 0.1747], ["Ga", 1.0, 0.3333, 0.1747], ["N", 0.0, 0.5, 0.189], ["N", 0.1667, 0.8333, 0.189], ["N", 0.0, 0.0, 0.189], ["N", 0.1667, 0.3333, 0.189], ["N", 0.3333, 0.6667, 0.189], ["N", 0.3333, 0.1667, 0.189], ["N", 0.5, 0.5, 0.189], ["N", 0.6667, 0.8333, 0.189], ["N", 0.5, 0.0, 0.189], ["N", 0.6667, 0.3333, 0.189], ["N", 0.8333, 0.6667, 0.189], ["N", 0.8333, 0.1667, 0.189], ["Ga", 0.0, 0.5, 0.2329], ["Ga", 0.1667, 0.8333, 0.2329], ["Ga", 0.0, 0.0, 0.2329], ["Ga", 0.1667, 0.3333, 0.2329], ["Ga", 0.3333, 0.6667, 0.2329], ["Ga", 0.3333, 0.1667, 0.2329], ["Ga", 0.5, 0.5, 0.2329], ["Ga", 0.6667, 0.8333, 0.2329], ["Ga", 0.5, 0.0, 0.2329], ["Ga", 0.6667, 0.3333, 0.2329], ["Ga", 0.8333, 0.6667, 0.2329], ["Ga", 0.8333, 0.1667, 0.2329], ["N", 0.1667, 0.6667, 0.2473], ["N", 0.3333, 1.0, 0.2473], ["N", 0.1667, 0.1667, 0.2473], ["N", 0.3333, 0.5, 0.2473], ["N", 0.5, 0.8333, 0.2473], ["N", 0.5, 0.3333, 0.2473], ["N", 0.6667, 0.6667, 0.2473], ["N", 0.8333, 1.0, 0.2473], ["N", 0.6667, 0.1667, 0.2473], ["N", 0.8333, 0.5, 0.2473], ["N", 0.0, 0.8333, 0.2473], ["N", 1.0, 0.3333, 0.2473], ["H", 0.3333, 1.0, 0.2701], ["H", 0.1667, 0.1667, 0.2701], ["H", 0.3333, 0.5, 0.2701], ["H", 0.5, 0.8333, 0.2701], ["H", 0.6667, 0.6667, 0.2701], ["H", 0.6667, 0.1667, 0.2701], ["H", 0.8333, 0.5, 0.2701], ["H", 0.0, 0.8333, 0.2701], ["H", 1.0, 0.3333, 0.2701], ["Ti", 0.8079, 0.4839, 0.6931], ["N", 0.6485, 0.4302, 0.7275], ["O", 0.1796, 0.0331, 0.9086], ["O", 0.3618, 0.2133, 0.7779], ["Ti", 0.6117, 0.5334, 0.7583], ["O", 0.7029, 0.7018, 0.74], ["O", 0.9918, 0.1834, 0.7052], ["O", 0.98, 0.1547, 0.9174], ["O", 0.992, 0.0121, 0.96], ["O", 0.8096, 0.8404, 0.9144], ["Ti", 0.1567, 0.701, 0.8691], ["Ti", 0.002, 0.8341, 0.6966], ["N", 0.3562, 0.1314, 0.8541], ["N", 0.9114, 0.4452, 0.7901], ["Ti", 0.4886, 0.8407, 0.9319], ["N", 0.1179, 0.7735, 0.7932], ["Ti", 0.7693, 0.8903, 0.8193], ["O", 0.6018, 0.9744, 0.7173], ["Ti", 0.0395, 0.6228, 0.7661], ["N", 0.5011, 0.0132, 0.9562], ["O", 0.1507, 0.8412, 0.6709], ["O", 0.9289, 0.5034, 0.7313], ["O", 0.7088, 0.4882, 0.7844], ["Ti", 0.7307, 0.0885, 0.8736], ["O", 0.8528, 0.6481, 0.8313], ["Ti", 0.6585, 0.1838, 0.9383], ["O", 0.1933, 0.3333, 0.6665], ["O", 0.6896, 0.9709, 0.8001], ["N", 0.7821, 0.2529, 0.7228], ["O", 0.6373, 0.3165, 0.9596], ["Ti", 0.6275, 0.9967, 0.7633], ["O", 0.3309, 0.1775, 0.6686], ["Ti", 0.3056, 0.784, 0.7976], ["O", 0.375, 0.5181, 0.8631], ["Ti", 0.0579, 0.3824, 0.7968], ["Ti", 0.6543, 0.6813, 0.6964], ["O", 1.0, 0.5539, 0.855], ["O", 0.7443, 0.3929, 0.8634], ["N", 0.51, 0.1758, 0.9119], ["Ti", 0.224, 0.2143, 0.7557], ["N", 0.8273, 0.6587, 0.6769], ["N", 0.4466, 0.6431, 0.719], ["N", 0.3872, 0.9819, 0.8076], ["Ti", 0.1598, 0.1488, 0.937], ["O", 0.4489, 0.5208, 0.7714], ["O", 0.321, 0.8379, 0.7149], ["Ti", 0.3042, 0.5332, 0.7526], ["N", 0.1954, 0.5945, 0.7753], ["O", 0.0644, 0.0517, 0.7597], ["N", 0.646, 0.8257, 0.6767], ["Ti", 0.4805, 0.3072, 0.6995], ["O", 0.8391, 0.3368, 0.9171], ["Ti", 0.1686, 0.0486, 0.8654], ["O", 0.5182, 0.7689, 0.8954], ["N", 0.1512, 0.8568, 0.8556], ["Ti", 0.347, 0.0089, 0.9316], ["O", 0.0591, 0.6429, 0.9069], ["Ti", 0.012, 0.8128, 0.8213], ["Ti", 0.1522, 0.1639, 0.6888], ["Ti", 0.6282, 0.1533, 0.6942], ["O", 0.0485, 0.5063, 0.9589], ["O", 0.815, 0.0035, 0.8547], ["O", 0.9536, 0.1922, 0.8033], ["O", 0.8285, 0.1837, 0.9604], ["Ti", 0.1883, 0.6995, 0.9396], ["O", 0.0202, 0.9794, 0.834], ["Ti", 0.4658, 0.7017, 0.8581], ["O", 0.8744, 0.8976, 0.7086], ["O", 0.5545, 0.5102, 0.9533], ["N", 0.311, 0.3153, 0.7179], ["N", 0.9527, 0.4509, 0.6743], ["Ti", 0.4781, 0.1717, 0.7977], ["O", 0.468, 0.9874, 0.6693], ["Ti", 0.982, 0.3617, 0.7063], ["O", 0.8807, 0.2491, 0.8642], ["Ti", 0.8827, 0.4864, 0.8924], ["O", 0.6211, 0.1735, 0.7732], ["O", 0.5199, 0.39, 0.8911], ["O", 0.0322, 0.0152, 0.6656], ["Ti", 0.7936, 0.4689, 0.8222], ["O", 0.7846, 0.5657, 0.9083], ["Ti", 0.8346, 0.9899, 0.9347], ["O", 0.4588, 0.841, 0.7702], ["Ti", 0.5409, 0.264, 0.8696], ["O", 0.17, 0.4687, 0.7187], ["O", 0.1888, 0.8456, 0.9598], ["Ti", 0.7583, 0.3618, 0.7534], ["N", 0.3522, 0.6997, 0.9554], ["O", 0.1291, 0.3006, 0.9607], ["O", 0.8492, 0.695, 0.9616], ["Ti", 0.3172, 0.9819, 0.6963], ["N", 0.3307, 0.7556, 0.842], ["Ti", 0.3757, 0.9667, 0.8485], ["O", 0.3386, 0.6519, 0.6689], ["O", 0.1765, 0.0232, 0.711], ["Ti", 0.9062, 0.877, 0.7518], ["Ti", 0.2379, 0.3805, 0.8851], ["O", 0.769, 0.1191, 0.6709], ["O", 0.179, 0.3462, 0.7702], ["Ti", 0.9924, 0.1931, 0.8433], ["Ti", 0.7345, 0.6609, 0.9324], ["O", 0.127, 0.4345, 0.9053], ["O", 0.6939, 0.0371, 0.9137], ["N", 0.3228, 0.1655, 0.957], ["N", 0.9887, 0.7735, 0.7358], ["N", 0.1462, 0.2112, 0.8655], ["Ti", 0.4515, 0.7948, 0.6982], ["N", 0.3244, 0.8467, 0.9106], ["O", 0.301, 0.3231, 0.9183], ["N", 0.5076, 0.5072, 0.6747], ["O", 0.1142, 0.3975, 0.8337], ["N", 0.4715, 0.1449, 0.7145], ["Ti", 0.477, 0.3279, 0.9311], ["Ti", 0.7975, 0.0172, 0.7052], ["O", 0.6643, 0.8614, 0.9583], ["O", 0.57, 0.0783, 0.8601], ["O", 0.8564, 0.8258, 0.7924], ["O", 0.5894, 0.3099, 0.8244], ["Ti", 0.0068, 0.3309, 0.9363], ["Ti", 0.3371, 0.4887, 0.6907], ["O", 0.6172, 0.7427, 0.8345], ["O", 0.7888, 0.9939, 0.7477], ["N", 0.6482, 0.3235, 0.6728]]}, "structure_after_r2scan": {"lattice_angstrom": [[9.567, 5.524, 0.0], [-9.567, 5.524, 0.0], [0.0, 0.0, 44.602]], "sites_fractional": [["Ga", 0.9951, 0.4929, 0.6314], ["Ga", 0.1623, 0.8308, 0.6293], ["Ga", 0.0011, 0.9997, 0.6255], ["Ga", 0.1678, 0.332, 0.626], ["Ga", 0.3328, 0.6652, 0.6271], ["Ga", 0.3325, 0.1676, 0.627], ["Ga", 0.5022, 0.5001, 0.6307], ["Ga", 0.6656, 0.833, 0.6324], ["Ga", 0.4957, 0.9973, 0.6274], ["Ga", 0.6634, 0.3313, 0.6289], ["Ga", 0.832, 0.6647, 0.6317], ["Ga", 0.8264, 0.1602, 0.6297], ["N", 0.1622, 0.6621, 0.6158], ["N", 0.3288, 0.9974, 0.6142], ["N", 0.1675, 0.1668, 0.6122], ["N", 0.336, 0.5001, 0.6138], ["N", 0.5012, 0.833, 0.6147], ["N", 0.4998, 0.3349, 0.6141], ["N", 0.6675, 0.668, 0.6161], ["N", 0.8301, 0.9965, 0.615], ["N", 0.6635, 0.1648, 0.6143], ["N", 0.8323, 0.4992, 0.6154], ["N", 0.996, 0.8283, 0.6145], ["N", 0.9959, 0.3276, 0.6153], ["Ga", 0.1653, 0.6657, 0.5715], ["Ga", 0.3325, 0.9995, 0.5707], ["Ga", 0.1672, 0.1669, 0.5695], ["Ga", 0.3348, 0.5002, 0.5705], ["Ga", 0.5013, 0.8335, 0.571], ["Ga", 0.5005, 0.3345, 0.5708], ["Ga", 0.6672, 0.6673, 0.572], ["Ga", 0.8318, 0.9991, 0.5712], ["Ga", 0.6665, 0.1669, 0.5708], ["Ga", 0.8334, 0.5006, 0.5716], ["Ga", 0.9989, 0.8314, 0.5709], ["Ga", 0.9988, 0.3326, 0.5712], ["N", 0.0, 0.5, 0.5565], ["N", 0.1667, 0.8333, 0.5565], ["N", 0.0, 0.0, 0.5565], ["N", 0.1667, 0.3333, 0.5565], ["N", 0.3333, 0.6667, 0.5565], ["N", 0.3333, 0.1667, 0.5565], ["N", 0.5, 0.5, 0.5565], ["N", 0.6667, 0.8333, 0.5565], ["N", 0.5, 0.0, 0.5565], ["N", 0.6667, 0.3333, 0.5565], ["N", 0.8333, 0.6667, 0.5565], ["N", 0.8333, 0.1667, 0.5565], ["Ga", 0.0, 0.5, 0.5126], ["Ga", 0.1667, 0.8333, 0.5126], ["Ga", 0.0, 0.0, 0.5126], ["Ga", 0.1667, 0.3333, 0.5126], ["Ga", 0.3333, 0.6667, 0.5126], ["Ga", 0.3333, 0.1667, 0.5126], ["Ga", 0.5, 0.5, 0.5126], ["Ga", 0.6667, 0.8333, 0.5126], ["Ga", 0.5, 0.0, 0.5126], ["Ga", 0.6667, 0.3333, 0.5126], ["Ga", 0.8333, 0.6667, 0.5126], ["Ga", 0.8333, 0.1667, 0.5126], ["N", 0.1667, 0.6667, 0.4983], ["N", 0.3333, 1.0, 0.4983], ["N", 0.1667, 0.1667, 0.4983], ["N", 0.3333, 0.5, 0.4983], ["N", 0.5, 0.8333, 0.4983], ["N", 0.5, 0.3333, 0.4983], ["N", 0.6667, 0.6667, 0.4983], ["N", 0.8333, 1.0, 0.4983], ["N", 0.6667, 0.1667, 0.4983], ["N", 0.8333, 0.5, 0.4983], ["N", 0.0, 0.8333, 0.4983], ["N", 1.0, 0.3333, 0.4983], ["Ga", 0.1667, 0.6667, 0.4544], ["Ga", 0.3333, 1.0, 0.4544], ["Ga", 0.1667, 0.1667, 0.4544], ["Ga", 0.3333, 0.5, 0.4544], ["Ga", 0.5, 0.8333, 0.4544], ["Ga", 0.5, 0.3333, 0.4544], ["Ga", 0.6667, 0.6667, 0.4544], ["Ga", 0.8333, 1.0, 0.4544], ["Ga", 0.6667, 0.1667, 0.4544], ["Ga", 0.8333, 0.5, 0.4544], ["Ga", 0.0, 0.8333, 0.4544], ["Ga", 1.0, 0.3333, 0.4544], ["N", 0.0, 0.5, 0.44], ["N", 0.1667, 0.8333, 0.44], ["N", 0.0, 0.0, 0.44], ["N", 0.1667, 0.3333, 0.44], ["N", 0.3333, 0.6667, 0.44], ["N", 0.3333, 0.1667, 0.44], ["N", 0.5, 0.5, 0.44], ["N", 0.6667, 0.8333, 0.44], ["N", 0.5, 0.0, 0.44], ["N", 0.6667, 0.3333, 0.44], ["N", 0.8333, 0.6667, 0.44], ["N", 0.8333, 0.1667, 0.44], ["Ga", 0.0, 0.5, 0.3961], ["Ga", 0.1667, 0.8333, 0.3961], ["Ga", 0.0, 0.0, 0.3961], ["Ga", 0.1667, 0.3333, 0.3961], ["Ga", 0.3333, 0.6667, 0.3961], ["Ga", 0.3333, 0.1667, 0.3961], ["Ga", 0.5, 0.5, 0.3961], ["Ga", 0.6667, 0.8333, 0.3961], ["Ga", 0.5, 0.0, 0.3961], ["Ga", 0.6667, 0.3333, 0.3961], ["Ga", 0.8333, 0.6667, 0.3961], ["Ga", 0.8333, 0.1667, 0.3961], ["N", 0.1667, 0.6667, 0.3818], ["N", 0.3333, 1.0, 0.3818], ["N", 0.1667, 0.1667, 0.3818], ["N", 0.3333, 0.5, 0.3818], ["N", 0.5, 0.8333, 0.3818], ["N", 0.5, 0.3333, 0.3818], ["N", 0.6667, 0.6667, 0.3818], ["N", 0.8333, 1.0, 0.3818], ["N", 0.6667, 0.1667, 0.3818], ["N", 0.8333, 0.5, 0.3818], ["N", 0.0, 0.8333, 0.3818], ["N", 1.0, 0.3333, 0.3818], ["H", 0.3333, 1.0, 0.3589], ["H", 0.1667, 0.1667, 0.3589], ["H", 0.3333, 0.5, 0.3589], ["H", 0.5, 0.8333, 0.3589], ["H", 0.6667, 0.6667, 0.3589], ["H", 0.6667, 0.1667, 0.3589], ["H", 0.8333, 0.5, 0.3589], ["H", 0.0, 0.8333, 0.3589], ["H", 1.0, 0.3333, 0.3589], ["Ga", 0.0067, 0.501, 0.9993], ["Ga", 0.1704, 0.8368, 0.0014], ["Ga", 0.9993, 0.0009, 0.0018], ["Ga", 0.1661, 0.3322, 0.0008], ["Ga", 0.3374, 0.6696, 0.9979], ["Ga", 0.3342, 0.167, 0.0002], ["Ga", 0.5091, 0.5043, 0.9967], ["Ga", 0.6661, 0.8383, 0.0002], ["Ga", 0.5007, 0.0011, 0.9997], ["Ga", 0.6665, 0.335, 0.0014], ["Ga", 0.8376, 0.6712, 0.0022], ["Ga", 0.8348, 0.1695, 0.0017], ["N", 0.1703, 0.6685, 0.0143], ["N", 0.3363, 0.0028, 0.0151], ["N", 0.1679, 0.167, 0.0151], ["N", 0.3388, 0.5013, 0.0117], ["N", 0.4998, 0.835, 0.0147], ["N", 0.5003, 0.3373, 0.0141], ["N", 0.6675, 0.6703, 0.0138], ["N", 0.8331, 0.0015, 0.0152], ["N", 0.6667, 0.1682, 0.0151], ["N", 0.8377, 0.5016, 0.0135], ["N", 0.0046, 0.8371, 0.0153], ["N", 0.002, 0.3354, 0.0154], ["Ga", 0.1675, 0.6667, 0.0579], ["Ga", 0.3341, 0.0006, 0.0584], ["Ga", 0.1671, 0.1669, 0.0585], ["Ga", 0.3349, 0.5008, 0.0569], ["Ga", 0.4996, 0.8336, 0.0581], ["Ga", 0.4995, 0.3343, 0.0579], ["Ga", 0.6656, 0.6668, 0.0579], ["Ga", 0.8329, 1.0, 0.0586], ["Ga", 0.6661, 0.1663, 0.0585], ["Ga", 0.8345, 0.4998, 0.058], ["Ga", 0.0012, 0.8343, 0.0588], ["Ga", 0.0003, 0.3338, 0.0586], ["N", 0.0, 0.5, 0.0726], ["N", 0.1667, 0.8333, 0.0726], ["N", 0.0, 0.0, 0.0726], ["N", 0.1667, 0.3333, 0.0726], ["N", 0.3333, 0.6667, 0.0726], ["N", 0.3333, 0.1667, 0.0726], ["N", 0.5, 0.5, 0.0726], ["N", 0.6667, 0.8333, 0.0726], ["N", 0.5, 0.0, 0.0726], ["N", 0.6667, 0.3333, 0.0726], ["N", 0.8333, 0.6667, 0.0726], ["N", 0.8333, 0.1667, 0.0726], ["Ga", 0.0, 0.5, 0.1165], ["Ga", 0.1667, 0.8333, 0.1165], ["Ga", 0.0, 0.0, 0.1165], ["Ga", 0.1667, 0.3333, 0.1165], ["Ga", 0.3333, 0.6667, 0.1165], ["Ga", 0.3333, 0.1667, 0.1165], ["Ga", 0.5, 0.5, 0.1165], ["Ga", 0.6667, 0.8333, 0.1165], ["Ga", 0.5, 0.0, 0.1165], ["Ga", 0.6667, 0.3333, 0.1165], ["Ga", 0.8333, 0.6667, 0.1165], ["Ga", 0.8333, 0.1667, 0.1165], ["N", 0.1667, 0.6667, 0.1308], ["N", 0.3333, 1.0, 0.1308], ["N", 0.1667, 0.1667, 0.1308], ["N", 0.3333, 0.5, 0.1308], ["N", 0.5, 0.8333, 0.1308], ["N", 0.5, 0.3333, 0.1308], ["N", 0.6667, 0.6667, 0.1308], ["N", 0.8333, 1.0, 0.1308], ["N", 0.6667, 0.1667, 0.1308], ["N", 0.8333, 0.5, 0.1308], ["N", 0.0, 0.8333, 0.1308], ["N", 1.0, 0.3333, 0.1308], ["Ga", 0.1667, 0.6667, 0.1747], ["Ga", 0.3333, 1.0, 0.1747], ["Ga", 0.1667, 0.1667, 0.1747], ["Ga", 0.3333, 0.5, 0.1747], ["Ga", 0.5, 0.8333, 0.1747], ["Ga", 0.5, 0.3333, 0.1747], ["Ga", 0.6667, 0.6667, 0.1747], ["Ga", 0.8333, 1.0, 0.1747], ["Ga", 0.6667, 0.1667, 0.1747], ["Ga", 0.8333, 0.5, 0.1747], ["Ga", 0.0, 0.8333, 0.1747], ["Ga", 1.0, 0.3333, 0.1747], ["N", 0.0, 0.5, 0.189], ["N", 0.1667, 0.8333, 0.189], ["N", 0.0, 0.0, 0.189], ["N", 0.1667, 0.3333, 0.189], ["N", 0.3333, 0.6667, 0.189], ["N", 0.3333, 0.1667, 0.189], ["N", 0.5, 0.5, 0.189], ["N", 0.6667, 0.8333, 0.189], ["N", 0.5, 0.0, 0.189], ["N", 0.6667, 0.3333, 0.189], ["N", 0.8333, 0.6667, 0.189], ["N", 0.8333, 0.1667, 0.189], ["Ga", 0.0, 0.5, 0.2329], ["Ga", 0.1667, 0.8333, 0.2329], ["Ga", 0.0, 0.0, 0.2329], ["Ga", 0.1667, 0.3333, 0.2329], ["Ga", 0.3333, 0.6667, 0.2329], ["Ga", 0.3333, 0.1667, 0.2329], ["Ga", 0.5, 0.5, 0.2329], ["Ga", 0.6667, 0.8333, 0.2329], ["Ga", 0.5, 0.0, 0.2329], ["Ga", 0.6667, 0.3333, 0.2329], ["Ga", 0.8333, 0.6667, 0.2329], ["Ga", 0.8333, 0.1667, 0.2329], ["N", 0.1667, 0.6667, 0.2473], ["N", 0.3333, 1.0, 0.2473], ["N", 0.1667, 0.1667, 0.2473], ["N", 0.3333, 0.5, 0.2473], ["N", 0.5, 0.8333, 0.2473], ["N", 0.5, 0.3333, 0.2473], ["N", 0.6667, 0.6667, 0.2473], ["N", 0.8333, 1.0, 0.2473], ["N", 0.6667, 0.1667, 0.2473], ["N", 0.8333, 0.5, 0.2473], ["N", 0.0, 0.8333, 0.2473], ["N", 1.0, 0.3333, 0.2473], ["H", 0.3333, 1.0, 0.2701], ["H", 0.1667, 0.1667, 0.2701], ["H", 0.3333, 0.5, 0.2701], ["H", 0.5, 0.8333, 0.2701], ["H", 0.6667, 0.6667, 0.2701], ["H", 0.6667, 0.1667, 0.2701], ["H", 0.8333, 0.5, 0.2701], ["H", 0.0, 0.8333, 0.2701], ["H", 1.0, 0.3333, 0.2701], ["Ti", 0.8112, 0.4824, 0.6914], ["N", 0.6559, 0.4349, 0.7244], ["O", 0.1617, 0.0265, 0.9086], ["O", 0.3732, 0.2234, 0.7773], ["Ti", 0.605, 0.5248, 0.7557], ["O", 0.7034, 0.6954, 0.7389], ["O", 0.995, 0.1859, 0.7048], ["O", 0.9731, 0.1489, 0.9168], ["O", 0.9877, 0.0089, 0.9604], ["O", 0.803, 0.8334, 0.9149], ["Ti", 0.174, 0.7086, 0.8679], ["Ti", 0.0122, 0.8354, 0.6978], ["N", 0.357, 0.1364, 0.8589], ["N", 0.9154, 0.4663, 0.7879], ["Ti", 0.4916, 0.8367, 0.9324], ["N", 0.1182, 0.7807, 0.7964], ["Ti", 0.7954, 0.9026, 0.8227], ["O", 0.6141, 0.9789, 0.7172], ["Ti", 0.0447, 0.6486, 0.7646], ["N", 0.5018, 0.0095, 0.9567], ["O", 0.1547, 0.839, 0.6707], ["O", 0.9358, 0.5088, 0.7299], ["O", 0.6756, 0.4417, 0.7814], ["Ti", 0.7452, 0.1127, 0.875], ["O", 0.8162, 0.6346, 0.8243], ["Ti", 0.6613, 0.1843, 0.9387], ["O", 0.1986, 0.3363, 0.6669], ["O", 0.7119, 0.9779, 0.8008], ["N", 0.7918, 0.2624, 0.7201], ["O", 0.6385, 0.3157, 0.9602], ["Ti", 0.6443, 0.9958, 0.765], ["O", 0.3356, 0.179, 0.6684], ["Ti", 0.3182, 0.7971, 0.7975], ["O", 0.3814, 0.5207, 0.8615], ["Ti", 0.0648, 0.4134, 0.7947], ["Ti", 0.6671, 0.6799, 0.6955], ["O", 0.0021, 0.6043, 0.85], ["O", 0.7472, 0.4086, 0.8622], ["N", 0.5127, 0.1745, 0.9133], ["Ti", 0.2404, 0.2429, 0.757], ["N", 0.8306, 0.658, 0.6761], ["N", 0.4519, 0.6503, 0.7182], ["N", 0.3978, 0.9974, 0.8069], ["Ti", 0.1573, 0.1414, 0.9381], ["O", 0.4434, 0.514, 0.7682], ["O", 0.3308, 0.8409, 0.7149], ["Ti", 0.3084, 0.5525, 0.7507], ["N", 0.2008, 0.6176, 0.7729], ["O", 0.0819, 0.0742, 0.7581], ["N", 0.6604, 0.8295, 0.6763], ["Ti", 0.4848, 0.3061, 0.6977], ["O", 0.8364, 0.3345, 0.9176], ["Ti", 0.1593, 0.0455, 0.8667], ["O", 0.5167, 0.762, 0.8965], ["N", 0.1774, 0.8703, 0.8591], ["Ti", 0.353, 0.0057, 0.9334], ["O", 0.0738, 0.6162, 0.9038], ["Ti", 0.0099, 0.7747, 0.8286], ["Ti", 0.1544, 0.1659, 0.6901], ["Ti", 0.6369, 0.1551, 0.6935], ["O", 0.0494, 0.5019, 0.9587], ["O", 0.8363, 0.0446, 0.8537], ["O", 0.9602, 0.2247, 0.8041], ["O", 0.8284, 0.1788, 0.9605], ["Ti", 0.1931, 0.6959, 0.9389], ["O", 0.9927, 0.9309, 0.8414], ["Ti", 0.4761, 0.7061, 0.8584], ["O", 0.8854, 0.898, 0.7088], ["O", 0.5573, 0.5093, 0.954], ["N", 0.3164, 0.3129, 0.718], ["N", 0.9595, 0.4529, 0.6731], ["Ti", 0.4986, 0.1827, 0.7929], ["O", 0.474, 0.9847, 0.6689], ["Ti", 0.988, 0.3662, 0.7054], ["O", 0.8883, 0.286, 0.8662], ["Ti", 0.8844, 0.4833, 0.8911], ["O", 0.643, 0.1731, 0.7709], ["O", 0.5287, 0.3963, 0.8937], ["O", 0.0357, 0.0215, 0.6656], ["Ti", 0.7779, 0.4628, 0.8194], ["O", 0.8042, 0.5719, 0.9091], ["Ti", 0.8307, 0.9872, 0.9345], ["O", 0.4704, 0.8393, 0.7722], ["Ti", 0.5412, 0.2653, 0.8704], ["O", 0.1808, 0.4769, 0.7177], ["O", 0.1882, 0.8394, 0.9597], ["Ti", 0.7693, 0.3722, 0.7512], ["N", 0.3514, 0.6935, 0.9554], ["O", 0.1298, 0.2962, 0.9604], ["O", 0.8481, 0.6981, 0.9619], ["Ti", 0.3232, 0.9826, 0.6958], ["N", 0.3473, 0.7688, 0.8413], ["Ti", 0.3849, 0.982, 0.848], ["O", 0.3483, 0.6564, 0.6682], ["O", 0.1801, 0.0183, 0.7096], ["Ti", 0.9226, 0.8994, 0.7527], ["Ti", 0.2575, 0.3759, 0.8849], ["O", 0.7733, 0.1178, 0.6699], ["O", 0.18, 0.3687, 0.7697], ["Ti", 0.0056, 0.2447, 0.8435], ["Ti", 0.7351, 0.6564, 0.9322], ["O", 0.1359, 0.4168, 0.9048], ["O", 0.6921, 0.0351, 0.9135], ["N", 0.3197, 0.1546, 0.9575], ["N", 0.9988, 0.777, 0.7373], ["N", 0.1476, 0.2175, 0.8621], ["Ti", 0.4635, 0.8042, 0.6976], ["N", 0.3275, 0.843, 0.9116], ["O", 0.3036, 0.3111, 0.9191], ["N", 0.5138, 0.51, 0.6744], ["O", 0.1186, 0.4366, 0.8329], ["N", 0.4777, 0.1454, 0.7136], ["Ti", 0.4799, 0.3235, 0.9323], ["Ti", 0.8025, 0.0137, 0.7032], ["O", 0.661, 0.8618, 0.9589], ["O", 0.58, 0.0922, 0.8614], ["O", 0.8607, 0.8451, 0.7908], ["O", 0.5818, 0.2949, 0.8254], ["Ti", 0.0109, 0.3286, 0.9354], ["Ti", 0.3442, 0.4988, 0.6896], ["O", 0.6391, 0.7598, 0.8386], ["O", 0.8009, 0.9949, 0.7468], ["N", 0.6512, 0.3222, 0.6716]]}, "definitions": "The barrier for holes is the channel's valence edge less the insulator's, and that for electrons is the insulator's conduction edge less the channel's. By our own rule, the glass's valence edge passes over one filled level for every 20 anions, which in oxides usually puts it 0.2 to 0.7 eV under the highest, and with nitrogen can put it further. Its conduction edge passes over up to as many empty levels that are spread over fewer than ten atoms.", "run_times": ["r²SCAN and HSE06 on the channel's crystal (4 atoms): 11 s on 16 vCPUs (Intel Xeon).", "melt, quench and vibrations of the glass with PET-MAD, 6 runs (107 atoms): 1,959 to 2,448 s each on 4 vCPUs (AMD EPYC).", "r²SCAN relaxation of the glass in the DFT code, 6 runs (107 atoms): 174 to 356 s each on 16 vCPUs (AMD EPYC).", "levels of the glass in the DFT code, once with HSE06 and twice with dielectric-dependent PBE0, 6 runs (107 atoms): 289 to 565 s each on 16 vCPUs (AMD EPYC).", "melt and quench of the insulator on the channel with PET-MAD, 10 runs (291 atoms): 751 to 1,972 s each on 16 vCPUs (AMD EPYC, Intel Xeon).", "r²SCAN relaxation of the stack in the DFT code, 10 runs (381 atoms): 341 to 791 s each on 16 vCPUs (AMD EPYC)."]}